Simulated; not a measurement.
{"formula": "BaSrMnSe3", "space_group": "Cmcm", "property": "phonon spectrum", "method": {"name": "harmonic phonons by finite displacements in r²SCAN+rVV10", "program": "Our DFT code for the forces and phonopy 4.13 for the interpolation, with our own scripts for the force constants and sums", "known_error": "In our tests of r²SCAN, 11 of 136 crystals with a measured structure had an imaginary mode, and in 7 crystals whose lowest mode was at 20i to 73i cm⁻¹, VASP's lay within 9 cm⁻¹ of it."}, "notes": ["The force constants are from frozen waves at 8 distinct wavevectors, on a superlattice that is at least 8 Å across.", "Its magnetic state has less symmetry than its space group, as has any distortion that comes with it, which can split modes, and where it makes two kinds of one named point, the softer is listed.", "The LO–TO splitting is from Born charges and ε∞ found by perturbation theory in our DFT code with PBEsol+U, on the crystal as relaxed in PBEsol+U, with a U of 3.9 eV on Mn, so the longitudinal modes and the highest frequency are less sure than the rest.", "The optical frequencies at Γ are without the shift of the longitudinal modes.", "The zone's boundary is listed only where a wave doubles the cell.", "The dispersion's lines are in the reciprocal axes of the conventional cell, and run from Γ up to the wave that doubles the primitive cell. A point with * is interpolated, which is least sure for the lowest branches, and can make a real mode imaginary. At ζ = 0 the longitudinal modes have their shift for that direction. On a superlattice under 10 Å across, a low mode with * can be off by half or more, as one was in our test of HfVGe. The moments make some equivalent directions unlike. Each line is only one of those, and its indices don't say which.", "A negative frequency is an imaginary one.", "Wavevectors q are in the reciprocal axes of the conventional cell. After ≡ comes the shortest equivalent one.", "The remaining notes are on the crystal's structure and ground state.", "Without a U, the gap in r²SCAN+rVV10 of a compound with moments on an open d shell can be several times too narrow.", "r²SCAN+rVV10 can choose the wrong magnetic order, or give one to a crystal that really has none."], "caution": "Some of these results are doubtful; see the notes after them.", "structure": {"cell": {"a": 4.349, "b": 14.098, "c": 11.598}, "sites": [["Ba", "4c", 0, 0.2516, 0.25], ["Sr", "4a", 0, 0, 0], ["Mn", "4c", 0, 0.5329, 0.25], ["Se", "4c", 0, 0.931, 0.25], ["Se", "8f", 0, 0.3592, 0.5796]], "relaxed_in": "r²SCAN+rVV10", "starting_structure": "a calculated one from the Open Quantum Materials Database"}, "values": {"has_imaginary_modes": true, "most_imaginary_frequency_cm-1": -30, "most_imaginary_at": "q = (1, 0, 0) ≡ (0, 1, 0)", "highest_frequency_cm-1": 244, "optical_frequencies_at_gamma_cm-1": [37, 39, 53, 54, 68, 83, 87, 88, 95, 96, 98, 105, 106, 106, 113, 119, 127, 131, 141, 142, 143, 143, 150, 150, 150, 173, 174, 179, 180, 223, 232, 233, 242], "highest_longitudinal_frequency_at_gamma_cm-1": 243, "frequencies_at_zone_boundary_cm-1": {"q = (1, 0, 0) ≡ (0, 1, 0)": [-30, 31, 46, 48, 63, 66, 70, 70, 72, 72, 73, 82, 91, 97, 101, 104, 108, 111, 121, 125, 139, 142, 143, 144, 149, 153, 155, 162, 173, 174, 180, 181, 222, 232, 242, 242], "q = (0, 0, 1/2)": [9, 9, 32, 32, 43, 43, 72, 72, 81, 81, 92, 92, 96, 96, 105, 105, 111, 111, 117, 117, 135, 135, 142, 142, 149, 149, 155, 155, 180, 180, 186, 186, 228, 228, 244, 244], "q = (1, 0, 1/2) ≡ (0, 1, 1/2)": [22, 22, 54, 54, 60, 60, 70, 70, 71, 71, 76, 76, 92, 92, 101, 101, 117, 117, 118, 118, 136, 136, 142, 142, 150, 150, 161, 161, 177, 177, 180, 180, 227, 227, 241, 241], "q = (1/2, 1/2, 0)": [41, 43, 62, 62, 70, 75, 81, 82, 83, 85, 92, 98, 99, 107, 114, 114, 115, 123, 125, 128, 129, 143, 144, 146, 148, 149, 157, 165, 166, 174, 181, 195, 211, 214, 230, 238], "q = (1/2, 1/2, 1/2)": [44, 44, 65, 65, 71, 71, 81, 81, 85, 85, 99, 99, 101, 101, 111, 111, 116, 116, 127, 127, 135, 135, 148, 148, 154, 154, 160, 160, 165, 165, 191, 191, 212, 212, 234, 234]}, "dispersion_cm-1": {"(ζ, 0, 0)": {"ζ = 0": [0, 0, 0, 37, 39, 53, 54, 68, 83, 88, 91, 95, 96, 99, 105, 106, 106, 113, 119, 127, 131, 141, 142, 143, 150, 150, 150, 161, 173, 175, 179, 212, 223, 232, 233, 242], "ζ = 1/2*": [42, 42, 62, 64, 70, 74, 77, 80, 82, 87, 92, 99, 103, 107, 112, 114, 118, 123, 124, 125, 130, 143, 144, 146, 149, 149, 157, 165, 166, 174, 181, 195, 211, 214, 230, 238], "ζ = 1": [-30, 31, 46, 48, 63, 66, 70, 70, 72, 72, 73, 82, 91, 97, 101, 104, 108, 111, 121, 125, 139, 142, 143, 144, 149, 153, 155, 162, 173, 174, 180, 181, 222, 232, 242, 242]}, "(0, ζ, 0)": {"ζ = 0": [0, 0, 0, 37, 39, 53, 54, 68, 83, 87, 88, 95, 97, 98, 106, 106, 113, 119, 119, 127, 133, 141, 142, 143, 143, 150, 150, 156, 173, 179, 180, 186, 223, 232, 242, 242], "ζ = 1/2*": [-19, 29, 30, 39, 46, 58, 59, 69, 76, 80, 90, 90, 94, 101, 103, 107, 109, 112, 120, 126, 137, 141, 143, 143, 146, 150, 153, 160, 173, 180, 181, 181, 222, 232, 242, 242], "ζ = 1": [-30, 31, 46, 48, 63, 66, 70, 70, 72, 72, 73, 82, 91, 97, 101, 104, 108, 111, 121, 125, 139, 142, 143, 144, 149, 153, 155, 162, 173, 174, 180, 181, 222, 232, 242, 242]}, "(0, 0, ζ)": {"ζ = 0": [0, 0, 0, 39, 41, 53, 54, 68, 87, 88, 89, 95, 96, 98, 105, 106, 106, 113, 119, 127, 131, 141, 143, 143, 150, 150, 150, 150, 175, 179, 180, 195, 223, 233, 242, 243], "ζ = 1/4*": [-8, 17, 18, 37, 42, 46, 60, 73, 84, 86, 90, 95, 95, 97, 105, 106, 107, 114, 119, 120, 132, 140, 141, 142, 148, 150, 152, 154, 178, 179, 180, 192, 224, 231, 243, 243], "ζ = 7/24*": [-8, 18, 19, 37, 42, 44, 62, 75, 83, 85, 90, 95, 95, 97, 105, 106, 107, 114, 118, 119, 132, 139, 141, 142, 148, 150, 153, 155, 179, 179, 180, 192, 225, 231, 243, 243], "ζ = 1/2": [9, 9, 32, 32, 43, 43, 72, 72, 81, 81, 92, 92, 96, 96, 105, 105, 111, 111, 117, 117, 135, 135, 142, 142, 149, 149, 155, 155, 180, 180, 186, 186, 228, 228, 244, 244]}}, "density_of_states": {"bin_width_cm-1": 20, "percent_of_modes": [1, 3, 7, 12, 13, 14, 10, 16, 7, 5, 3, 7, 1], "percent_imaginary": 0.3}, "mean_frequency_cm-1": null, "zero_point_energy_meV_per_atom": null, "vibrational_entropy_J_per_K_mol_atoms": null, "isochoric_heat_capacity_J_per_K_mol_atoms": null}, "ground_state": {"method": "r²SCAN+rVV10", "program": "our DFT code", "energy_above_hull_meV_per_atom": 41, "magnetic_order": "antiferromagnetic"}, "notes_on_the_results": {"notes": ["There are imaginary modes at 1 of the 8 wavevectors that were calculated. The lowest calculated mode is 30i cm⁻¹ at the zone-boundary point q = (1, 0, 0) ≡ (0, 1, 0). It has 47% of its kinetic energy on Ba, 35% on Se and 14% on Sr, and moves the atoms mostly along c. Ba moves furthest. So the crystal would distort at 0 K, unless zero-point motion prevents it. Heat can make such a structure stable, which harmonic phonons can't show.", "The sums over the modes don't count as values, since they need every mode to be real. With every imaginary mode, which is 0.3% of all, taken as a real one of the same size, the sums over the zone give a mean frequency of 125 cm⁻¹, a zero-point energy of 23.2 meV per atom, and at 298 K an entropy of 41.0 and a heat capacity of 24.1 J/(K·mol of atoms).", "The forces are those of its calculated antiferromagnetic order at 0 K.", "The remaining notes are on the crystal's structure and ground state.", "Another structure of this formula, one from OQMD in space group Pnma, lies 29 meV per atom below the crystal."]}, "run_times": {"this_property": ["Our DFT code, r²SCAN+rVV10 single point, 97 runs (spin-polarised): from 26 s (24 atoms, 40 k-points) to 2.9 min (48 atoms, 20 k-points) on 16 vCPUs, summing to 2.0 h.", "Our DFT code, PBEsol+U single point (24 atoms, 12 k-points, spin-polarised): 32 s on 4 vCPUs (Intel Xeon).", "Our DFT code, PBEsol+U single point (24 atoms, 60 k-points, spin-polarised): 22 s on 16 vCPUs (Intel Xeon).", "Our DFT code, PBEsol+U relaxation (24 atoms, 12 k-points, spin-polarised, 5 steps): 26 s on 16 vCPUs (Intel Xeon).", "Our DFT code, PBEsol+U single point with band energies, 3 runs (24 atoms, 60 k-points, spin-polarised): from 33 s (bands at 21 k-points) to 73 s (bands at 69 k-points) on 16 vCPUs (Intel Xeon), summing to 2.6 min.", "Our DFT code, PBEsol+U DFPT permittivity and Born charges with their ground state (24 atoms, 24 k-points, further k-points of its own for the field's response, spin-polarised): 1.9 min on 16 vCPUs (AMD EPYC).", "phonopy, phonon spectrum and thermal properties from given force constants (12 atoms): 2 s on 4 vCPUs (AMD EPYC).", "phonopy, phonon density of states from given force constants (12 atoms): 1 s on 4 vCPUs (AMD EPYC).", "phonopy, phonon dispersion from given force constants (12 atoms): 1 s on 4 vCPUs (AMD EPYC).", "Together these used 33 vCPU-hours."]}}